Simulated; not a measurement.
{"formula": "C11H13ClN2O2", "space_group": "P2_1", "property": "point defect", "of": {"defect": "S on O's site", "site": ["O", "2a", 0.4092, 0.2148, 0.9313]}, "method": {"name": "HSE06 supercell at one k-point, with the atoms held where r²SCAN+rVV10 left them after a search in PBEsol, and corrected for its size", "program": "VASP 6.6.1, with our DFT code for the band gap and the permittivities, and pydefect 0.10.1 for the correction"}, "notes": ["Charges from +2 to −2 were calculated, in a supercell of 116 atoms whose images lie 9.1 Å apart. There, at one mean-value k-point, away from Γ, VASP relaxed 16 defect structures with PBEsol, and then, with r²SCAN+rVV10, the best at each charge that the defect held. A relaxation stops, often at its first step in the second functional, once it is predicted to gain under 4 meV more in the first or 8 meV in the second, and that gain is counted. One that runs out of steps may have up to 50 meV left. The size correction (after Kumagai and Oba) uses a static permittivity of 3.5 to 4.1 by axis. Of two sites it is on the one that is lowest at a charge of 0, by 0.16 eV in PBEsol. Its other charges were started only there, and on another site its levels may differ.", "An electron that might trap itself beside it wasn't sought. Only the nearest neighbours are listed, so longer bonds may be left out.", "The remaining notes are on the crystal's structure and ground state.", "In a crystal of molecules, the gap in r²SCAN+rVV10 was typically 35 to 45% narrower than by G₀W₀ in our tests."], "caution": "Some of these results are doubtful; see the notes after them.", "values": {"host_band_gap_eV": 4.17, "stable_charges": null, "transition_levels": [{"charges": "0/-1", "above_valence_band_eV": null, "below_conduction_band_eV": null}]}, "structure": {"cell": {"a": 7.394, "b": 5.247, "c": 14.329, "beta": 99.12}, "sites": [["C", "2a", 0.0016, 0, 0.3384], ["C", "2a", 0.0213, 0.7832, 0.3986], ["C", "2a", 0.1562, 0.1463, 0.3293], ["C", "2a", 0.188, 0.5172, 0.7023], ["C", "2a", 0.1899, 0.7095, 0.4492], ["C", "2a", 0.2738, 0.3148, 0.6666], ["C", "2a", 0.2721, 0.7167, 0.7703], ["C", "2a", 0.3089, 0.6305, 0.8737], ["C", "2a", 0.3237, 0.0728, 0.3791], ["C", "2a", 0.3408, 0.8577, 0.4383], ["C", "2a", 0.4406, 0.4081, 0.89], ["H", "2a", 0.0415, 0.7051, 0.8927], ["H", "2a", 0.079, 0.3917, 0.8775], ["H", "2a", 0.1545, 0.532, 0.9799], ["H", "2a", 0.1463, 0.312, 0.2837], ["H", "2a", 0.1787, 0.0233, 0.5677], ["H", "2a", 0.1825, 0.8834, 0.7663], ["H", "2a", 0.2031, 0.5415, 0.4938], ["H", "2a", 0.323, 0.8082, 0.1365], ["H", "2a", 0.3692, 0.7897, 0.917], ["H", "2a", 0.4035, 0.7816, 0.7535], ["H", "2a", 0.4163, 0.2605, 0.6793], ["H", "2a", 0.4451, 0.1823, 0.372], ["H", "2a", 0.4746, 0.8054, 0.4758], ["O", "2a", 0.4092, 0.2148, 0.9313], ["O", "2a", 0.4101, 0.9544, 0.1467], ["N", "2a", 0.1361, 0.5588, 0.9072], ["N", "2a", 0.1487, 0.1752, 0.6062], ["Cl", "2a", 0.111, 0.5607, 0.1247]], "relaxed_in": "r²SCAN+rVV10", "starting_structure": "a measured one from the Crystallography Open Database"}, "ground_state": {"method": "r²SCAN+rVV10", "program": "our DFT code", "energy_above_hull_meV_per_atom": 155, "magnetic_order": "none"}, "notes_on_the_results": {"notes": ["VASP then ran HSE06 on two of the defect's structures and on the perfect cell, with the atoms held. Those are the states that were stable in r²SCAN or might become so, and the hybrid hasn't tested any other charge. The valence-band top is the perfect cell's highest level, moved by r²SCAN's step from its k-point to the true top, and the gap of 4.2 eV is HSE06's by our DFT code.", "The study in r²SCAN has these doubts. At a charge of −1, but for the move of the conduction-band bottom to HSE06's, electrons are bound hardly more deeply than in the perfect crystal, if at all, and may lie on the host. So that charge isn't counted. Whether a charge more negative than 0 is stable isn't known, since that turns on an energy that this method can't give. The hybrid ran only on its structures, so a level beside a charge of −1 isn't settled here either.", "As the Fermi level rises through the gap, the defect's charge seems to go from 0 to −1. (0/−1) isn't settled, and came out 3.96 eV above the valence-band top and 0.21 eV below the conduction-band bottom. No positive state was found to be stable in the gap.", "Counting from the valence-band top, the study from r²SCAN+rVV10's energies, in the same gap, has (0/−1) at 3.76 eV. Not all of that study's levels are settled.", "At a charge of 0, it has 1 C at 1.63 Å, where O had 1 C at 1.21 Å, and lies 0.4 Å off the site. At a charge of −1, with one unpaired electron and 57% of the atoms' spin on one C, it has 1 C at 1.69 Å, where O had 1 C at 1.21 Å, and lies 0.4 Å off the site.", "HSE06 often makes so wide a gap too narrow, by a few tenths of an eV or, in the widest, by over 2 eV, so levels may lie further from one edge or both than is given, and one just inside the true gap may be missed."], "on_the_method": {"known_error": "This sort of defect wasn't checked systematically, but donors' levels deeper than 0.1 eV were 0.3 eV from measured ones on average, and anion vacancies' 0.5 eV."}}, "run_times": {"this_property": ["Our DFT code, r²SCAN single point, 2 runs (58 atoms): 9 s (18 k-points) and 27 s (80 k-points) on 16 vCPUs (Intel Xeon).", "Our DFT code, r²SCAN single point with band energies, 4 runs (58 atoms): from 13 s (18 k-points, bands at 12 k-points) to 22 s (18 k-points, bands at 55 k-points) on 16 vCPUs, summing to 71 s.", "Our DFT code, HSE06 single point with band energies (58 atoms, 12 k-points, bands at 3 k-points): 3.3 min on 16 vCPUs (Intel Xeon).", "Our DFT code, r²SCAN DFPT Γ-point phonons, permittivity and Born charges with their ground state (58 atoms, 18 k-points, further k-points of its own for the field's response): 6.6 min on 16 vCPUs (Intel Xeon).", "pydefect, finite-size charge corrections, 15 runs: 2 to 3 s each on 4 vCPUs (AMD EPYC), summing to 34 s.", "Its runs, timed or not, include those on the perfect crystal, and the semilocal search for the defect's structures."]}}